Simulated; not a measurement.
{"formula": "MnPd9Zn2", "space_group": "P4/mmm", "property": "magnetic moments under pressure", "method": {"name": "r²SCAN, from cells of slightly less and more volume with the shape and atoms relaxed, at 0 K", "program": "dft", "known_error": "In our tests of r²SCAN on three strongly magnetic metals, the net moment's fall with pressure was within 12% of the measured one in two of them, but three times too small in YFe₂, and in 29 crystals whose d ln m/d ln V was 1 or more, another meta-GGA found no magnetic order in half, and typically differed by a factor of two in the rest."}, "notes": ["The remaining notes are on the crystal's structure and ground state.", "r²SCAN can give a metal moments that are too large, or that the real one lacks, and can choose the wrong order."], "values": {"log_moment_slope_with_log_volume": 0.44, "hydrostatic_bulk_modulus_GPa": 167}, "structure": {"cell": {"a": 3.88, "c": 11.651}, "sites": [["Mn", "1a", 0, 0, 0], ["Pd", "1c", 0.5, 0.5, 0], ["Pd", "2e", 0, 0.5, 0.5], ["Pd", "2h", 0.5, 0.5, 0.333], ["Pd", "4i", 0, 0.5, 0.1682], ["Zn", "2g", 0, 0, 0.3361]], "relaxed_in": "r²SCAN", "starting_structure": "a calculated one from the Alexandria database"}, "ground_state": {"method": "r²SCAN", "program": "dft", "energy_above_hull_meV_per_atom": 36, "magnetic_order": "antiferromagnetic"}, "notes_on_the_results": {"notes": ["With 2% less and more volume (steps of 0.02 in ln V), and the shape and atoms relaxed, in the same magnetic order, the pressure changes by +3.52 and −3.16 GPa, which is a bulk modulus of 167 GPa. Each 1% of volume changes a by 0.33% and c by 0.33%.", "The integral of the spin density's size, which is 0.46 μB per atom, changes by −0.88% when squeezed and by +0.88% when stretched, so d ln m/d ln V is 0.44."]}, "run_times": {"this_property": ["r²SCAN relaxation in a fixed cell, 7 runs (24 atoms, 324 k-points, spin-polarised): from 58 s (1 step) to 3.7 min (4 steps) on 16 vCPUs (Intel Xeon), summing to 12 min."]}}